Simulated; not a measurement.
{"formula": "LiB3O5", "space_group": "Pna2_1", "property": "the band gap in LAK, TASK, mTASK or HLE17, semilocal stand-ins for a hybrid", "method": {"name": "a meta-GGA made for gaps, starting from the crystal as relaxed in r²SCAN", "program": "VASP 6.6.1", "settings": {"functional": "LAK"}, "run_in": "LAK", "in_general": "Each meta-GGA is self-consistent on the ground state's structure and magnetic order, without spin–orbit coupling. In our tests against measured gaps, mean errors for s–p semiconductors and wide-gap insulators were: TASK +0.1 and −0.5 eV, mTASK +0.4 and +0.5, LAK −0.2 and −2.4, HLE17 −0.3 and −1.7, and r²SCAN −0.6 and −2.5. All were low for oxides with empty d shells, and TASK averaged −0.7 in oxides and fluorides. VASP gives the levels, and our own scripts find the band edges. Any check in GPAW calls Libxc through a wrapper of our own for LAK and HLE17, and makes some of its PAW files afresh."}, "structure": {"cell": {"a": 8.384, "b": 7.346, "c": 5.188}, "sites": [["Li", "4a", 0.0826, 0.0684, 0], ["B", "4a", 0.0093, 0.6647, 0.1367], ["B", "4a", 0.1576, 0.7486, 0.7589], ["B", "4a", 0.1949, 0.4422, 0.9405], ["O", "4a", 0.0589, 0.7986, 0.9628], ["O", "4a", 0.0853, 0.5032, 0.141], ["O", "4a", 0.1164, 0.2941, 0.7932], ["O", "4a", 0.1601, 0.8733, 0.5635], ["O", "4a", 0.2405, 0.5901, 0.7595]], "relaxed_in": "r²SCAN", "starting_structure": "a measured one from the Crystallography Open Database"}, "values": {"band_gap_in_LAK_in_eV": 7.16, "excess_of_the_least_direct_gap_over_the_band_gap_in_LAK_in_eV": 0}, "notes_on_the_results": {"notes": ["Band gap in LAK, by VASP, on the structure that r²SCAN gave: 7.16 eV, direct, at Γ.", "Band gap in r²SCAN itself, by our DFT code in the ground state: 7.16 eV, direct, at Γ."]}, "run_times": {"this_calculation": ["VASP, LAK ground state and band-edge search (36 atoms, 45 k-points): 6.2 min on 16 vCPUs (AMD EPYC)."]}}